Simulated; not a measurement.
{"formula": "CrF3", "space_group": "R-3c", "property": "relaxed structure and ground state", "method": {"name": "r²SCAN+D4", "program": "dft", "in_general": "The crystal is relaxed with density functional theory in a plane-wave PAW code, using r²SCAN+D4, with spin. That is r²SCAN, a meta-GGA functional, with the D4 correction for dispersion forces. DFT starts from a learned potential's guess (PET-MAD or PET-OMat) where that lies near the starting structure, and from the starting structure too where the guess goes far. A few collinear magnetic orders are tried wherever a moment survives, and the relaxation keeps the starting symmetry unless such an order lowers it. All this is at 0 K, for perfectly ordered crystals, without zero-point energy, spin–orbit coupling or a Hubbard U. D4 adds an attraction between pairs of atoms, whose strength goes by their elements, their numbers of neighbours and their estimated charges, and a term for triples. For many elements the pairs' strength can change abruptly with the number of neighbours, which put steps of up to 40 meV per atom in the energies of their measured crystals as we scaled the cells. Such steps turned up with Be, Na, Mg, K, Ca, Cr, Mn, Fe, Co, Ni, Rb, Sr, Tc, Ru, Pd, In, Sn, Cs, Ba, Eu, Re, Os, Tl and Pb, though seldom with some of them. Smaller ones, of up to about 7 meV per atom, also turned up with some of the other elements, most often Mo and W."}, "notes": ["The dispersion term of r²SCAN+D4 can change abruptly with an atom's number of neighbours. As we scaled measured crystals' cells, this put steps of up to 41 meV per atom in the energies of some with Cr. We didn't check this crystal or its elements' references for such a step. One could make its cell and energy wrong."], "values": {"volume_Å3_per_atom": 11.46, "density_g_per_cm3": 3.95, "formation_energy_eV_per_atom": -3.13, "band_gap_eV": 3.03, "least_direct_gap_eV": 3.03, "magnetic_order": "antiferromagnetic", "net_spin_moment_μB_per_formula_unit": 0.0, "largest_atomic_spin_moment_μB": 2.37}, "structure": {"cell": {"a": 4.894, "c": 13.259}, "sites": [["Cr", "6b", 0, 0, 0], ["F", "18e", 0.3687, 0, 0.25]], "relaxed_in": "r²SCAN+D4", "starting_structure": "a measured one from the Crystallography Open Database", "before_relaxation": {"space_group": "R-3c", "cell": {"a": 4.986, "c": 13.214}, "sites": [["Cr", "6b", 0, 0, 0], ["F", "18e", 0.3847, 0, 0.25]]}}, "measured": ["Measured at an unlisted temperature: a = 4.986 Å and c = 13.214 Å (Acta Crystallographica B, 2004; COD 2102652). The relaxed volume is 3.3% smaller. In the measured cell, the relaxed fractional coordinates put every atom within 0.08 Å of its measured place."], "notes_on_the_results": {"notes": ["Relaxed CrF₃: space group R-3c, 8 atoms in the primitive cell, 11.46 Å³ per atom, 3.95 g/cm³", "Neighbours: Cr has 6 F at 1.91 Å [CrF₆ octahedron]. F has 2 Cr at 1.91 Å (141° apart). The shortest Cr–Cr distance is 3.59 Å.", "Formation energy: −3.130 eV per atom, from antiferromagnetic bcc Cr (space group Im-3m) and F₂ molecules.", "Magnetism: antiferromagnetic, with no net moment. Spins are opposed in all of the Cr–Cr pairs at 3.59 Å and in none at 4.89 Å. The spins form alternating (001) layers, 2.2 Å apart. The pairs that F bridges at over 140° are Cr–F–Cr at 3.59 Å (141°), all opposed. The moments within atomic spheres, whose radii are about 0.4 of each atom's shortest bond and so grow with it, are Cr ±2.37 μB.", "This is the lowest state found from seven collinear starts. On the structure relaxed from parallel spins, rougher runs with fewer k-points give the states these energies in meV per Cr, by the share of Cr–Cr pairs that are opposed: this order (all at 3.58 Å and none at 4.87 Å), −9.4; 2/3 at 3.58 Å and 2/3 at 4.87 Å, −6.1; half at 3.58 Å and none at 4.87 Å, −4.2; half at 3.58 Å and 2/3 at 4.87 Å, −4.0; parallel, 0. With each relaxed and with the full k-points, this state lies 10.6 meV per Cr below parallel spins. The list leaves out further states, from −2.9 up.", "Band gap (r²SCAN+D4): 3.03 eV, direct, at the zone-boundary point k = (0, 0.5, 1). The valence bands are as high at a point near k = (0.15, 0.3, 1.19), to within 0.01 eV. Here k is in the reciprocal axes of the conventional cell."]}, "run_times": {"this_calculation": ["The learned potential PET-OMat, first guess at the structure, which DFT may not use (8 atoms): 12 s on 4 vCPUs (Intel Xeon).", "r²SCAN+D4 single point, 10 runs: from 3 s (8 atoms, 108 k-points, spin-polarised) to 7 s (8 atoms, 432 k-points, spin-polarised) on 4 vCPUs (AMD EPYC), summing to 49 s.", "r²SCAN+D4 relaxation, 2 runs (8 atoms, spin-polarised, 7 steps): 6 s (100 k-points) and 10 s (108 k-points) on 4 vCPUs (AMD EPYC).", "r²SCAN+D4 single point with band energies, 2 runs (8 atoms, 432 k-points, spin-polarised): 5 s (bands at 146 k-points) and 5 s (bands at 67 k-points) on 16 vCPUs (AMD EPYC).", "Together these used 7.8 vCPU-minutes."]}}